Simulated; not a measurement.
{"formula": "ZnInON", "space_group": "Pmc2_1", "property": "piezoelectric response", "method": {"name": "r²SCAN, from the Berry phases and stresses of strained cells, the Born charges and the vibrations at Γ, at 0 K", "program": "dft", "known_error": "In our tests of r²SCAN on three crystals like wurtzite, d₃₃ was 2 to 20% from the measured one, and a soft crystal's coefficients, or those whose electrons' and atoms' parts largely cancel, can be much further off."}, "notes": ["The coefficients are the independent ones of one domain, in Voigt's notation, with x along a and y in the plane of a and b. e is for a held strain, and d for a free crystal. Both change sign in the inverted crystal.", "The remaining notes are on the crystal's structure and ground state.", "The gap of an oxide of Zn, Cd, In or tetravalent Sn in r²SCAN is often half the real one."], "values": {"largest_longitudinal_e_C_per_m2": 1.26, "largest_longitudinal_d_pC_per_N": 9.8, "largest_shear_d_pC_per_N": 14.9, "size_of_hydrostatic_d_pC_per_N": 0.6, "largest_longitudinal_g_mV_m_per_N": 73.9, "largest_thickness_coupling_k2_percent": 5.9, "largest_shear_thickness_coupling_k2_percent": 8.6, "largest_clamped_film_e31f_C_per_m2": 1.07, "largest_harvesting_figure_GPa": 10.1, "e_C_per_m2": {"e15": -0.38, "e24": -0.56, "e31": -0.42, "e32": -0.47, "e33": 1.26}, "d_pC_per_N": {"d15": -8.9, "d24": -14.8, "d31": -4.1, "d32": -5.1, "d33": 9.8}, "elastic_constants_GPa": {"C11": 216, "C12": 105, "C13": 102, "C22": 182, "C23": 91.3, "C33": 219, "C44": 37.9, "C55": 42.9, "C66": 46.3}}, "structure": {"cell": {"a": 3.48, "b": 5.803, "c": 5.474}, "sites": [["Zn", "2a", 0, 0.1532, 0], ["In", "2b", 0.5, 0.3176, 0.4899], ["O", "2b", 0.5, 0.3267, 0.8824], ["N", "2a", 0, 0.1616, 0.3601]], "relaxed_in": "r²SCAN", "starting_structure": "a calculated one from the Open Quantum Materials Database"}, "ground_state": {"method": "r²SCAN", "program": "dft", "energy_above_hull_meV_per_atom": 58, "magnetic_order": "none"}, "notes_on_the_results": {"notes": ["The longitudinal e is largest in size along c, at +1.26 C/m². Of that, −0.78 comes from the electrons with the atoms held, and +2.04 from the atoms' shifts, to which the vibration at 382 cm⁻¹ (82% O, by kinetic energy) gives +1.40.", "A plate's most nearly longitudinal thickness vibration has a coupling k² of up to 5.9%, with the plate's normal along c. Along it, the static permittivity with the cell held is 13.1, and the stiffness against stretching is 219 GPa. A shear thickness vibration's k² is up to 8.6%, with the normal along (x, y, z) = (0.00, 0.54, 0.84). Its motion is along (x, y, z) = (0.00, 0.90, −0.43), with an e of 0.74 C/m² in size and a stiffness at zero field of 50.3 GPa. The static permittivity along that normal is 12.9.", "In a film that its substrate holds in the plane, the transverse coefficient e₃₁,f, which is the charge on its faces for a stretch in the plane, is up to 1.07 C/m² in size, with the film's normal along (x, y, z) = (0.00, 0.90, 0.44). With that normal, e₃₁,f is +1.07 C/m² for a stretch along (x, y, z) = (0.00, −0.44, 0.90), against +0.08 for one across that. Of the +1.07, −0.68 comes from the electrons with the atoms held, and +1.75 from the atoms' shifts, to which the vibration at 386 cm⁻¹ (72% O and 16% N, by kinetic energy) gives +0.94. The harvesting figure e₃₁,f²/ε is up to 10.1 GPa, with the normal along (x, y, z) = (0.00, 0.90, 0.44), where the film's relative permittivity is 12.7.", "In size, the largest longitudinal d is 9.8 pC/N, along c. The largest voltage coefficient g of a plate with electrodes on its faces, which is d over the free crystal's permittivity, both along its normal, is 73.9 mV m/N, along c. The largest shear coefficient of any cut is 14.9 pC/N in size, with the field along (x, y, z) = (0.00, 0.50, 0.87), and the shear in a plane that contains the field. The hydrostatic coefficient, which is the polarisation that an equal pressure on all sides gives, is 0.6 pC/N in size. For a field along the polar axis, in whichever sense gives the larger result, the least of the three principal strain coefficients is −5.1 pC/N."]}, "run_times": {"this_property": ["r²SCAN DFPT Γ-point phonons, permittivity and Born charges with their ground state (8 atoms, 350 k-points, further k-points of its own for the field's response): 97 s on 16 vCPUs (Intel Xeon).", "r²SCAN single point with Berry-phase polarisation (8 atoms, 936 k-points): 31 s on 4 vCPUs (Intel Xeon).", "r²SCAN single point with Berry-phase polarisation, 6 runs (8 atoms, 936 k-points): 9 to 13 s each on 16 vCPUs (AMD EPYC), summing to 64 s.", "Together these used 45 vCPU-minutes."]}}